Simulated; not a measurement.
{"formula": "Ge(TeO3)2", "space_group": "P2_1/c", "property": "electric field gradients and quadrupole couplings", "method": {"name": "r²SCAN", "program": "dft", "known_error": "In our tests on 74 crystals, 83 quadrupole couplings of various elements lay typically 10% from the measured ones, and within 25% four times in five, though small ones can be far off."}, "notes": ["The gradients are for atoms at rest. Vzz is the tensor's principal value of largest size. A coupling is the size of eQVzz/h, for the isotope's tabulated quadrupole moment Q (Stone, IAEA, INDC(NDS)-0833, 2021). A site's number counts its element's sites in the structure's order.", "Spin–orbit coupling is left out, which can move the gradients at and beside Te. In our tests it moved some heavy elements' by next to nothing, and Bi's in Bi₂Se₃ by over half.", "The remaining notes are on the crystal's structure and ground state.", "The gap in r²SCAN is typically 20 to 30% too narrow, by our tests."], "structure": {"cell": {"a": 5.248, "b": 7.131, "c": 8.951, "beta": 124.49}, "sites": [["Ge", "2a", 0, 0, 0], ["Te", "4e", 0.3001, 0.1566, 0.7804], ["O", "4e", 0.1867, 0.0877, 0.2384], ["O", "4e", 0.274, 0.7076, 0.588], ["O", "4e", 0.2884, 0.1475, 0.9888]], "relaxed_in": "r²SCAN", "starting_structure": "a measured one from the Crystallography Open Database"}, "values": {"sites": {"Ge": {"Vzz_1e21_V_per_m2": 1.66, "asymmetry": 0.56, "isotope": "73Ge", "quadrupole_coupling_size_MHz": 7.89, "highest_NQR_line_MHz": 1.28}, "Te": {"Vzz_1e21_V_per_m2": -45.5, "asymmetry": 0.15}, "O1": {"Vzz_1e21_V_per_m2": 11.1, "asymmetry": 0.7, "Vzz_axis": "at 48° to its shortest bond (to Ge)", "isotope": "17O", "quadrupole_coupling_size_MHz": 6.85, "highest_NQR_line_MHz": 1.91}, "O2": {"Vzz_1e21_V_per_m2": 11.4, "asymmetry": 0.71, "Vzz_axis": "at 15° to its shortest bond (to Te)", "isotope": "17O", "quadrupole_coupling_size_MHz": 7.04, "highest_NQR_line_MHz": 1.95}, "O3": {"Vzz_1e21_V_per_m2": 10.9, "asymmetry": 0.64, "Vzz_axis": "at 44° to its shortest bond (to Ge)", "isotope": "17O", "quadrupole_coupling_size_MHz": 6.74, "highest_NQR_line_MHz": 1.89}}}, "ground_state": {"method": "r²SCAN", "program": "dft", "energy_above_hull_meV_per_atom": 0, "magnetic_order": "none"}, "notes_on_the_results": {"notes": ["By Löwdin's projections, O1's p orbital along the axis of Vzz holds 1.46 electrons, and the two across it 1.79 each on average; O2's p orbital along the axis of Vzz holds 1.46 electrons, and the two across it 1.79 each on average; O3's p orbital along the axis of Vzz holds 1.47 electrons, and the two across it 1.79 each on average. These counts move charge from anions to cations, so they compare only between sites with like neighbours, and to about 0.03 electron. They can explain a change of tens of percent in a gradient, but no smaller one."]}, "run_times": {"this_property": ["r²SCAN single point with electric field gradients (18 atoms, 144 k-points): 4 s on 16 vCPUs (AMD EPYC).", "r²SCAN single point (18 atoms, 144 k-points): 6 s on 16 vCPUs (AMD EPYC).", "Together these used 2.7 vCPU-minutes."]}}